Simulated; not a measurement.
{"material": "amorphous SiO₂/largely crystalline HfO₂ with an oxide layer of 75% Nb and 25% Ga", "family": "dipole layers between amorphous silica and largely crystalline hafnia", "design": {"dopant": "Ga", "codopant": "Nb", "share": 75}, "added_cations_1e14_per_cm2": {"Ga": 1.81, "Nb": 5.44}, "method": "Learned potentials made this structure. NEP89 quenched the two films, and PET-MAD relaxed them, and then, with every mass set to 25 u, melted the middle of the stack at 5000 K, held it at 3200 K for 4.5 ps, cooled it to 1400 K in 9 ps and then to 100 K, and relaxed it. r²SCAN at 500 eV (PAW, Γ point, dipole correction) then relaxed it for up to 12 steps, towards 0.12 eV/Å. Atoms tagged 0 stayed where the potentials put them, and those tagged 2 moved as one body. The undoped stacks' and crystalline oxides' values were calculated beforehand in the DFT code, with the same PAW files. A threshold shift is the vacuum step of a blank, which is the same stack with a layer of HfO₂, less this stack's.", "check_against_measurements": "This method missed its check: for six elements, differences between mean shifts were 0.32 V off, where 0.25 was allowed and predicting no change gives 0.44. That supports a large change's direction, and not its size. The other quantities are unchecked. No measured shift was compared for Ga. No measured shift was compared for Nb.", "limits": "There is no silicon channel, gate metal or fixed charge, and the layer was put at the interface by hand. The potentials have no explicit long-range electrostatics. PET-MAD's energies favour large dipoles more than r²SCAN's do, so it probably exaggerates differences between layers. The slab's free faces can set its gap. The melt's height is fixed by an assumed volume for each oxide, which the added thickness mostly repeats.", "note": "This is one small glass. Its step scatters from glass to glass by 0.6 to 1.2 V, depending on the layer, so only the mean of many is a prediction. A state's shares are as the DFT code divides it among the atoms, and another division would give other shares.", "zero_of_the_shifts": "The blank only adds HfO₂ to HfO₂, which should shift nothing, yet its vacuum step lies 0.26 ± 0.05 V from that of the stack with no layer, for an unknown cause. So the zero of these shifts is unsure by about that much, and those from the blank were mostly more negative than the measured ones. This layer's mean shift is negative from the blank and positive from the stack with no layer, so the calculation doesn't show which way it moves a threshold.", "threshold_shift_of_all_cells_V": {"mean": -0.053, "standard_error": 0.064, "cells": 125, "mean_from_the_stack_with_no_layer": 0.201}, "r2SCAN": {"vacuum_step_hafnia_less_silica_eV": -1.039, "slab_gap_eV": 2.926, "highest_filled_state_shares": {"O": 0.95, "Si": 0.02, "Hf": 0.02, "Nb": 0.01, "Ga": 0.0}, "lowest_empty_state_shares": {"O": 0.31, "Si": 0.01, "Hf": 0.01, "Nb": 0.67, "Ga": 0.0}, "threshold_shift_V": -0.546, "largest_force_left_eV_per_angstrom": 0.082, "dopants": {"Ga": {"effective_coordination_number": 3.85, "oxygen_bond_angstrom": 1.828, "share_of_its_oxygens_on_Si": 0.5, "share_of_its_oxygens_on_Hf": 0.5}, "Nb": {"effective_coordination_number": 4.7, "oxygen_bond_angstrom": 1.923, "share_of_its_oxygens_on_Si": 0.27, "share_of_its_oxygens_on_Hf": 0.58}}, "Si_O_Si_bridges": 40, "oxygens_on_one_Si": 16, "O_O_bonds": 0}, "structure_from_the_learned_potentials": {"cell_angstrom": [10.5, 10.5, 29.0], "elements": "O O Si O O O O Si O O O Si O O O Si O Si Si O O O O O O O Si O Si Si O O O Si O O Si O Si O Si O O O O Si O O Si O Si O O O O Si O O Si O O Si Si O O Si Si O Si Si O O O Hf O Hf O Hf Hf Hf Hf Hf O O O O O Hf O O O O O O O Hf O Hf O Hf O Hf O O Hf O Hf O Hf O O O Hf O O O O Hf O O O O O Hf O Hf Hf O O O Hf O Hf O O O O Hf O Hf O O O O O Nb O O O O Nb O O O O O O Nb Nb Nb O O O Ga Nb O O O O Ga", "tags": "01110110011110011111010011011001010100000110011000001100011110110000110111122212122222121112121122212221112212111122212212121121121111112222212111111111111111111111111111", "positions_angstrom": [[8.967, 6.445, 8.067], [1.024, 1.362, 12.233], [8.7, 4.4, 11.611], [4.927, 6.698, 9.685], [9.405, 0.626, 7.953], [7.355, 9.107, 12.507], [9.197, 4.918, 10.182], [9.169, 3.607, 6.198], [5.308, 5.463, 5.239], [6.49, 2.57, 13.628], [9.878, 10.028, 13.188], [6.65, 8.338, 11.25], [3.146, 7.897, 11.23], [7.286, 8.563, 7.831], [1.901, 3.538, 7.48], [0.077, 0.138, 11.9], [7.354, 0.363, 9.298], [2.042, 4.324, 8.863], [8.933, 10.487, 9.312], [2.761, 9.866, 9.721], [4.008, 9.13, 7.32], [3.628, 4.688, 8.998], [6.119, 5.39, 7.672], [0.86, 5.498, 8.74], [3.404, 10.261, 12.496], [7.497, 3.339, 11.388], [3.455, 10.267, 8.315], [1.673, 4.433, 18.215], [2.726, 9.447, 11.299], [6.698, 5.622, 6.12], [3.082, 10.198, 5.158], [9.622, 0.549, 10.651], [2.336, 0.606, 7.491], [6.178, 2.61, 12.0], [7.866, 4.524, 5.773], [10.046, 3.855, 12.406], [9.377, 0.523, 6.326], [7.292, 7.122, 5.764], [1.704, 3.716, 5.877], [3.676, 7.601, 5.024], [1.979, 0.696, 5.897], [1.077, 9.315, 11.619], [5.672, 7.274, 11.997], [3.804, 6.419, 7.204], [4.608, 0.813, 8.838], [3.784, 4.251, 12.768], [5.954, 1.247, 11.219], [8.884, 2.026, 5.874], [8.414, 7.812, 8.741], [9.402, 3.874, 7.783], [4.685, 5.792, 8.395], [0.396, 0.261, 5.749], [1.64, 3.358, 10.056], [2.219, 3.792, 13.005], [2.661, 4.949, 5.314], [9.754, 5.168, 8.688], [0.123, 4.007, 5.516], [8.041, 5.577, 12.538], [2.655, 4.986, 16.98], [3.682, 5.595, 11.928], [7.666, 7.592, 10.212], [7.172, 8.71, 6.197], [6.883, 9.215, 14.089], [4.731, 3.312, 11.857], [8.358, 9.813, 5.828], [4.127, 9.036, 5.703], [3.829, 6.07, 5.621], [2.122, 2.226, 5.321], [4.33, 6.854, 11.198], [5.844, 0.356, 9.88], [5.762, 9.239, 5.531], [9.481, 8.945, 9.138], [6.763, 7.701, 14.704], [7.216, 3.068, 18.803], [3.409, 1.729, 19.699], [3.821, 9.371, 22.441], [0.319, 5.49, 23.921], [2.068, 1.535, 23.544], [3.717, 8.51, 18.202], [7.316, 4.127, 22.451], [5.506, 5.864, 19.86], [2.069, 6.787, 23.549], [9.059, 5.538, 21.969], [7.321, 7.935, 23.976], [9.057, 0.287, 21.958], [0.319, 7.933, 23.972], [0.442, 6.798, 19.705], [0.318, 4.124, 22.446], [7.617, 9.42, 20.169], [6.233, 4.925, 18.174], [0.292, 1.683, 20.133], [5.572, 8.257, 22.16], [1.566, 1.657, 17.899], [2.068, 5.536, 21.966], [0.209, 4.296, 20.325], [0.494, 8.4, 13.634], [7.316, 2.682, 23.974], [7.318, 9.373, 22.441], [9.065, 3.011, 22.157], [9.27, 5.842, 19.932], [9.068, 8.257, 22.157], [0.317, 9.372, 22.442], [7.313, 0.24, 23.915], [6.909, 5.04, 15.558], [0.647, 4.914, 14.069], [4.868, 1.807, 15.725], [9.064, 1.536, 23.543], [5.567, 3.01, 22.16], [1.892, 0.327, 19.871], [5.57, 5.539, 21.967], [3.744, 9.698, 20.292], [4.533, 4.33, 14.205], [0.203, 3.072, 18.709], [7.246, 10.071, 17.612], [3.82, 0.237, 23.914], [2.07, 3.008, 22.154], [0.319, 2.68, 23.966], [9.103, 0.43, 19.856], [5.566, 0.288, 21.956], [3.819, 7.932, 23.971], [5.666, 7.735, 18.386], [2.069, 8.258, 22.157], [3.014, 6.398, 17.722], [5.57, 6.786, 23.554], [5.432, 2.296, 18.428], [3.662, 1.804, 17.433], [5.566, 1.533, 23.544], [0.222, 9.685, 20.384], [3.915, 4.594, 20.273], [0.31, 0.24, 23.914], [5.175, 0.768, 19.844], [0.75, 6.482, 13.061], [2.232, 5.818, 19.793], [7.364, 2.432, 16.435], [9.713, 10.173, 17.887], [7.491, 6.857, 19.927], [7.315, 5.49, 23.931], [9.067, 6.788, 23.553], [3.815, 2.68, 23.973], [3.819, 4.124, 22.448], [2.066, 0.285, 21.961], [3.78, 7.122, 19.919], [3.818, 5.49, 23.923], [8.362, 7.191, 17.431], [5.418, 9.869, 14.18], [0.822, 10.394, 16.725], [7.812, 10.254, 14.988], [2.584, 0.5, 15.804], [9.233, 7.619, 14.256], [1.913, 9.532, 18.206], [8.336, 0.767, 16.487], [10.09, 1.196, 15.902], [5.651, 9.329, 10.409], [4.533, 10.453, 18.057], [8.962, 1.985, 18.361], [8.997, 4.558, 18.258], [9.402, 5.131, 15.028], [7.37, 8.384, 18.528], [3.585, 9.705, 14.634], [8.041, 6.283, 14.286], [0.572, 9.021, 15.614], [3.909, 8.688, 16.183], [7.188, 1.472, 20.076], [1.105, 3.019, 11.681], [5.783, 3.275, 15.219], [3.779, 3.819, 16.844], [1.81, 5.128, 15.626], [2.473, 8.404, 14.003], [7.278, 4.304, 20.389], [7.7, 5.483, 17.178]]}, "structure_after_r2SCAN": {"cell_angstrom": [10.5, 10.5, 29.0], "elements": "O O Si O O O O Si O O O Si O O O Si O Si Si O O O O O O O Si O Si Si O O O Si O O Si O Si O Si O O O O Si O O Si O Si O O O O Si O O Si O O Si Si O O Si Si O Si Si O O O Hf O Hf O Hf Hf Hf Hf Hf O O O O O Hf O O O O O O O Hf O Hf O Hf O Hf O O Hf O Hf O Hf O O O Hf O O O O Hf O O O O O Hf O Hf Hf O O O Hf O Hf O O O O Hf O Hf O O O O O Nb O O O O Nb O O O O O O Nb Nb Nb O O O Ga Nb O O O O Ga", "tags": "01110110011110011111010011011001010100000110011000001100011110110000110111122212122222121112121122212221112212111122212212121121121111112222212111111111111111111111111111", "positions_angstrom": [[8.967, 6.445, 8.067], [1.035, 1.253, 12.204], [8.639, 4.29, 11.539], [4.937, 6.674, 9.687], [9.405, 0.626, 7.953], [7.297, 9.038, 12.47], [9.174, 4.892, 10.161], [9.169, 3.607, 6.198], [5.308, 5.463, 5.239], [6.45, 2.474, 13.549], [9.838, 9.941, 13.139], [6.605, 8.281, 11.207], [3.085, 7.819, 11.139], [7.286, 8.563, 7.831], [1.901, 3.538, 7.48], [0.04, 0.067, 11.865], [7.332, 0.354, 9.281], [2.037, 4.322, 8.86], [8.909, 10.488, 9.303], [2.747, 9.852, 9.702], [4.008, 9.13, 7.32], [3.62, 4.69, 8.996], [6.119, 5.39, 7.672], [0.86, 5.498, 8.74], [3.32, 10.151, 12.47], [7.451, 3.223, 11.264], [3.455, 10.267, 8.315], [1.425, 4.292, 18.039], [2.658, 9.361, 11.249], [6.698, 5.622, 6.12], [3.082, 10.198, 5.158], [9.582, 0.552, 10.647], [2.336, 0.606, 7.491], [6.14, 2.534, 11.935], [7.866, 4.524, 5.773], [9.968, 3.692, 12.32], [9.377, 0.523, 6.326], [7.292, 7.122, 5.764], [1.704, 3.716, 5.877], [3.676, 7.601, 5.024], [1.979, 0.696, 5.897], [1.005, 9.232, 11.522], [5.617, 7.243, 11.981], [3.804, 6.419, 7.204], [4.608, 0.813, 8.838], [3.739, 4.163, 12.691], [5.898, 1.133, 11.237], [8.884, 2.026, 5.874], [8.414, 7.812, 8.741], [9.402, 3.874, 7.783], [4.685, 5.792, 8.395], [0.396, 0.261, 5.749], [1.624, 3.324, 10.019], [2.178, 3.69, 12.901], [2.661, 4.949, 5.314], [9.754, 5.168, 8.688], [0.123, 4.007, 5.516], [7.944, 5.435, 12.464], [2.475, 4.824, 16.858], [3.645, 5.541, 11.91], [7.656, 7.556, 10.196], [7.172, 8.71, 6.197], [6.784, 9.055, 14.037], [4.711, 3.267, 11.76], [8.358, 9.813, 5.828], [4.127, 9.036, 5.703], [3.829, 6.07, 5.621], [2.122, 2.226, 5.321], [4.287, 6.8, 11.18], [5.825, 0.306, 9.864], [5.762, 9.239, 5.531], [9.469, 8.948, 9.147], [6.672, 7.547, 14.655], [7.025, 2.865, 18.68], [3.228, 1.512, 19.563], [3.617, 9.151, 22.303], [0.116, 5.27, 23.783], [1.864, 1.314, 23.406], [3.533, 8.314, 18.092], [7.113, 3.907, 22.313], [5.282, 5.658, 19.732], [1.866, 6.566, 23.411], [8.855, 5.317, 21.831], [7.117, 7.715, 23.838], [8.853, 0.066, 21.82], [0.115, 7.712, 23.834], [0.238, 6.602, 19.596], [0.115, 3.904, 22.308], [7.411, 9.206, 20.06], [6.024, 4.729, 18.038], [0.106, 1.478, 19.996], [5.368, 8.036, 22.022], [1.402, 1.49, 17.758], [1.864, 5.316, 21.828], [0.028, 4.088, 20.187], [0.407, 8.255, 13.514], [7.113, 2.462, 23.836], [7.115, 9.153, 22.303], [8.862, 2.79, 22.019], [9.077, 5.634, 19.811], [8.864, 8.036, 22.019], [0.114, 9.152, 22.305], [7.11, 0.02, 23.777], [6.816, 4.874, 15.449], [0.564, 4.782, 13.923], [4.725, 1.667, 15.588], [8.861, 1.316, 23.405], [5.363, 2.79, 22.022], [1.699, 0.13, 19.752], [5.366, 5.319, 21.83], [3.553, 9.488, 20.147], [4.46, 4.198, 14.138], [0.024, 2.869, 18.574], [7.175, 9.908, 17.578], [3.616, 0.017, 23.776], [1.867, 2.787, 22.016], [0.115, 2.46, 23.829], [8.909, 0.219, 19.719], [5.362, 0.067, 21.818], [3.616, 7.711, 23.834], [5.46, 7.533, 18.27], [1.865, 8.037, 22.019], [2.854, 6.216, 17.619], [5.367, 6.566, 23.416], [5.244, 2.109, 18.316], [3.502, 1.622, 17.301], [5.363, 1.313, 23.406], [0.024, 9.477, 20.241], [3.706, 4.384, 20.126], [0.107, 0.019, 23.776], [5.0, 0.556, 19.701], [0.635, 6.342, 12.906], [2.019, 5.613, 19.671], [7.215, 2.264, 16.357], [9.608, 10.03, 17.744], [7.304, 6.654, 19.786], [7.112, 5.27, 23.793], [8.864, 6.567, 23.415], [3.612, 2.459, 23.836], [3.615, 3.903, 22.31], [1.862, 0.064, 21.823], [3.566, 6.916, 19.824], [3.615, 5.269, 23.785], [8.171, 7.014, 17.3], [5.314, 9.696, 14.129], [0.706, 10.235, 16.589], [7.707, 10.088, 14.935], [2.458, 0.334, 15.676], [9.129, 7.502, 14.111], [1.751, 9.368, 18.072], [8.23, 0.615, 16.409], [9.963, 1.055, 15.781], [5.627, 9.268, 10.341], [4.394, 10.252, 17.914], [8.785, 1.798, 18.248], [8.799, 4.369, 18.138], [9.34, 5.006, 14.909], [7.166, 8.173, 18.416], [3.476, 9.524, 14.54], [7.962, 6.142, 14.214], [0.471, 8.838, 15.498], [3.744, 8.494, 16.081], [7.009, 1.271, 19.948], [1.059, 2.893, 11.603], [5.689, 3.117, 15.138], [3.566, 3.63, 16.756], [1.725, 5.03, 15.464], [2.385, 8.22, 13.861], [7.074, 4.104, 20.256], [7.508, 5.304, 17.092]]}, "run_times": ["melt and quench of 2 cells with the learned potential PET-MAD, 64 runs (170 atoms): 2,083 to 6,668 s each on 4 vCPUs (AMD EPYC, Intel Xeon).", "r²SCAN relaxation, 128 runs (170 atoms): 102 to 1,479 s each on 16 vCPUs (AMD EPYC, Intel Xeon).", "HSE06 single point, 4 runs (170 atoms): 487 to 857 s each on 16 vCPUs (AMD EPYC, Intel Xeon)."]}